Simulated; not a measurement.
{"formula": "ScMnAu4", "space_group": "P4/mmm", "property": "relaxed structure and formation energy", "method": {"name": "r²SCAN", "program": "our DFT code", "known_error": "On magnetic metals in our tests, it missed measured formation enthalpies by 0.08 eV per atom and volumes by 2% on average. Its competing phases and elements may have used any of our builds. Put on one zero, their energies agreed within 0.13 meV per atom in nine of ten, but about one magnetic run in fifty ended in another state."}, "notes": ["A learned potential took the relaxation's first steps, and DFT finished it. No distortion of lower symmetry was looked for, except any that an order of spins or orbitals brings, so the crystal may be unstable against one.", "The values with spin–orbit coupling rest on a further run, with no atom moved and the spins started along c. All the others leave it out. In our tests on six compounds, our DFT code and VASP differed by 0.01 eV per atom on average in the coupling's effect on the formation energy.", "The hull is built from a list of measured and predicted phases of these elements, in the same method. Most of those were relaxed by a learned potential and then loosely by DFT, which in a few left the potential's cell as it was.", "In our tests the cohesive energies of 22 transition metals missed by 0.4 eV per atom on average, and a compound carries its elements' errors in proportion.", "The states at the Fermi level are averaged over about 0.1 eV.", "A label such as Au1 counts that element's sites, in the structure's order.", "The formation energy is relative to hcp Sc (ferromagnetic in r²SCAN, unlike the real metal; the moments lower that metal by about 40 meV per Sc atom), antiferromagnetic δ-Mn (lower in r²SCAN than its usual form) and fcc Au.", "Our list of phases has no other structure of this formula, so none was compared.", "r²SCAN can give a metal moments that are too large, or that the real one lacks, and can choose the wrong order."], "values": {"formation_energy_eV_per_atom": -0.569, "energy_above_hull_meV_per_atom": 18, "cohesive_energy_eV_per_atom": 4.06, "band_gap_eV": 0.0, "states_at_fermi_level_per_eV_per_atom": 0.35, "unenhanced_sommerfeld_coefficient_mJ_per_K2_per_mol_of_atoms": 0.83, "density_g_per_cm3": 13.94, "volume_Å3_per_atom": 17.62, "magnetic_order": "antiferromagnetic", "kind_of_order_is_decided_in_this_method": true, "net_moment_μB_per_formula_unit": 0.0, "formation_energy_with_spin_orbit_eV_per_atom": -0.584, "band_gap_with_spin_orbit_eV": 0.0, "states_at_fermi_level_with_spin_orbit_per_eV_per_atom": 0.36, "dimensions_of_bonding": 3, "is_polar": false, "nearest_neighbours_Å": {"Au–Au": 2.76, "Mn–Au": 2.83, "Sc–Au": 2.87}, "neighbours": {"Sc": "10 Au (8 at 2.87 and 2 at 2.94 Å) and 4 Sc at 3.50 Å", "Mn": "10 Au (8 at 2.83 and 2 at 2.87 Å)", "Au1": "5 Au (1 at 2.76 and 4 at 2.89 Å), 4 Mn at 2.83 Å and 1 Sc at 2.94 Å", "Au2": "4 Sc at 2.87 Å, 1 Mn at 2.87 Å and 5 Au (4 at 2.89 and 1 at 2.91 Å)"}, "shortest_distances_of_other_pairs_Å": {"Mn–Mn": 3.5}, "lowest_mixture_of_other_formulas": [{"formula": "MnAu2", "space_group": "I4/mmm", "share_of_atoms": 0.5, "formation_energy_eV_per_atom": -0.299, "structure_is_from": "the Materials Project"}, {"formula": "ScAu2", "space_group": "I4/mmm", "share_of_atoms": 0.5, "formation_energy_eV_per_atom": -0.874, "structure_is_from": "the Materials Project"}], "energy_above_that_mixture_meV_per_atom": 18}, "structure": {"cell": {"a": 3.497, "c": 8.646}, "sites": [["Sc", "1a", 0, 0, 0], ["Mn", "1d", 0.5, 0.5, 0.5], ["Au", "2g", 0, 0, 0.3403], ["Au", "2h", 0.5, 0.5, 0.1681]], "relaxed_in": "r²SCAN", "before_relaxation": {"source": "a calculated one from the Open Quantum Materials Database", "space_group": "P4/mmm", "cell": {"a": 3.509, "c": 8.753}, "sites": [["Sc", "1a", 0, 0, 0], ["Mn", "1d", 0.5, 0.5, 0.5], ["Au", "2g", 0, 0, 0.3413], ["Au", "2h", 0.5, 0.5, 0.1685]]}}, "run_times": {"relaxation_and_ground_state": ["The learned potential PET-OMat, first guess at the structure, which DFT may not use (6 atoms): 11 s on 4 vCPUs (AMD EPYC).", "Our DFT code, r²SCAN single point, 10 runs (spin-polarised): from 9 s (6 atoms, 100 k-points) to 33 s (12 atoms, 256 k-points, light settings) on 4 vCPUs (AMD EPYC), summing to 3.1 min.", "Our DFT code, r²SCAN single point, 5 runs (spin-polarised): from 11 s (12 atoms, 256 k-points, light settings) to 22 s (24 atoms, 128 k-points, light settings) on 16 vCPUs (AMD EPYC), summing to 90 s.", "Our DFT code, r²SCAN relaxation, 2 runs (spin-polarised): 9 s (6 atoms, 384 k-points, 4 steps) and 23 s (12 atoms, 256 k-points, 6 steps) on 16 vCPUs (AMD EPYC).", "Our DFT code, r²SCAN single point with band energies (12 atoms, 392 k-points, bands at 130 k-points, spin-polarised): 24 s on 16 vCPUs (AMD EPYC).", "Our DFT code, r²SCAN single point with density of states (12 atoms, 98 k-points, 784-point k-mesh for the density of states, spin-polarised): 19 s on 16 vCPUs (AMD EPYC).", "Our DFT code, r²SCAN+SOC single point with density of states (12 atoms, 98 k-points, 784-point k-mesh for the density of states): 39 s on 16 vCPUs (AMD EPYC).", "Together these used 67 vCPU-minutes."]}}